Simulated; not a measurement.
{"formula": "AgI", "space_group": "P6_3mc", "property": "orbital make-up of the electronic states", "method": {"name": "r²SCAN+rVV10, with Löwdin's projections of the states", "program": "our DFT code", "known_error": "In our tests on 61 crystals, our DFT code and VASP agreed within 0.05 eV on a centre and 1 point on a share nine times in ten, but another choice of orbitals often changes a share by 10 to 60% of itself, and typically moves a centre by 0.1 eV, or by 0.3 for an early metal's d and 0.7 for a metal's p."}, "notes": ["Our DFT code projects the states on free atoms' orbitals, made orthogonal by Löwdin's method, and our own script averages over energy, so counts and shares are approximate.", "A shell's centre is the mean energy of the middle 80% of its filled states, over all its element's atoms, and its marks are the means around their 10% and 90% points. Its count includes its share of the bonds, so a formally empty shell has one too.", "Energies are from the valence-band top, and states are counted down to −12 eV, or −17 for I 5p. A shell may have gaps between its marks, so its centre is a mean and needn't be a level. Weight in a distant band can pull a mark far out, and the centre too.", "The shares of the highest filled and the lowest empty state are means over any states that are degenerate with them. Those within 0.3 eV can differ, since a flatter band nearby can outweigh that state.", "These states are calculated without spin–orbit coupling, which would split I 5p.", "The remaining notes are on the crystal's structure and ground state.", "A real form can lie above another if it is made at high pressure or temperature. DFT can also misrank two forms, as r²SCAN puts rutile above anatase, and hcp Co above bcc.", "r²SCAN+rVV10 puts Cu's and Ag's filled d levels too high, so such a compound's gap is typically 1 to 2 eV too narrow, and can close.", "With spin–orbit coupling a gap in r²SCAN+rVV10 is usually too narrow, so it needn't be nearer the real one than the gap without."], "caution": "Some of these results are doubtful; see the notes after them.", "values": {"filled_shells": {"Ag 4d": {"electrons_per_atom": 9.9, "centre_eV": -3.12, "lower_mark_eV": -4.2, "upper_mark_eV": -1.5}, "I 5p": {"electrons_per_atom": 5.5, "centre_eV": -2.68, "lower_mark_eV": -4.3, "upper_mark_eV": -0.7}}, "shares_within_0.3_eV_of_the_valence_band_top_percent": {"I 5p": 67, "Ag 4d": 32, "the rest": 1}, "shares_within_0.3_eV_of_the_conduction_band_bottom_percent": {"I 5p": 6, "Ag 4d": 1, "the rest": 94}, "shares_of_the_highest_filled_state_percent": {"I 5p": 68, "Ag 4d": 32}, "shares_of_the_lowest_empty_state_percent": {"the rest": 100}}, "structure": {"cell": {"a": 4.605, "c": 7.539}, "sites": [["Ag", "2b", "1/3", "2/3", 0], ["I", "2b", "1/3", "2/3", 0.3742]], "relaxed_in": "r²SCAN+rVV10", "starting_structure": "a measured one from the Crystallography Open Database"}, "ground_state": {"method": "r²SCAN+rVV10", "program": "our DFT code", "energy_above_hull_meV_per_atom": 22, "magnetic_order": "none"}, "notes_on_the_results": {"notes": ["The rest of the states lies in shells that aren't named, such as most elements' outer s, or in no orbital, as between the atoms. At the conduction-band bottom it is so large that the named shells are a poor description. Most metals' empty p shells aren't projected on, so their neighbours' counts and shares take in part of that weight.", "The remaining notes are on the crystal's structure and ground state.", "The crystal lies 22 meV per atom above another structure of this formula, one from the Materials Project in space group P6_3mc too but with its atoms arranged differently."]}, "run_times": {"this_property": ["Our DFT code, r²SCAN+rVV10 single point with density of states (4 atoms, 196 k-points, 1,568-point k-mesh for the density of states): 34 s on 4 vCPUs (AMD EPYC)."]}}